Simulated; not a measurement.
{"formula": "C24H14", "space_group": "P2_1/c", "property": "relaxed structure and formation energy", "method": {"name": "r²SCAN+rVV10", "program": "dft", "known_error": "On molecular and organic crystals with hydrogen in our tests, none with a Hubbard U, it put 14 formation energies 0.1 eV per atom below their measured enthalpies, and made volumes 5% too small, on average. Its competing phases and elements may have used any of our builds. Put on one zero, their energies agreed within 0.13 meV per atom in nine of ten, but about one magnetic run in fifty ended in another state."}, "notes": ["The hull is built from a list of measured and predicted phases of these elements, in the same method. Most of those were relaxed by a learned potential and then loosely by DFT, which in a few left the potential's cell as it was.", "The formation energy leaves out zero-point energy, which matters with so much hydrogen.", "The cohesive energy is relative to free atoms, and not to free molecules.", "An organic compound can lie far above the hull and still keep, since its bonds change only over high barriers.", "The groups are judged by their atoms' distances, and leave out bonds to metals.", "A label such as C1 counts that element's sites, in the structure's order.", "The formation energy is relative to graphite and H₂ molecules.", "Our list of phases has no other structure of this formula, so none was compared."], "caution": "Some of these results are doubtful; see the notes after them.", "values": {"formation_energy_eV_per_atom": 0.031, "energy_above_hull_meV_per_atom": 149, "cohesive_energy_eV_per_atom": 5.7, "band_gap_eV": 0.91, "gap_is_direct": false, "least_direct_gap_eV": 0.99, "density_g_per_cm3": 1.45, "volume_Å3_per_atom": 9.11, "magnetic_order": "none", "covalent_groups_of_non_metals_per_formula_unit": {"C24H14": 1}, "dimensions_of_bonding": 0, "is_polar": false, "nearest_neighbours_Å": {"C–H": 1.08, "C–C": 1.37}, "neighbours": {"C1, C5, C7, C8, C10, C11 and C12": "1 H at 1.08 to 1.09 Å and 2 C at 1.37 to 1.42 Å (C–C–C 120 to 123°)", "C2, C3, C4, C6 and C9": "3 C at 1.37 to 1.47 Å", "H1, H2, H3, H4, H5, H6 and H7": "1 C at 1.08 to 1.09 Å"}, "lowest_mixture_of_other_formulas": [{"formula": "C", "share_of_atoms": 0.539}, {"formula": "CH4", "space_group": "I-43m", "share_of_atoms": 0.461, "formation_energy_eV_per_atom": -0.258, "structure_is_from": "the Materials Project"}], "energy_above_that_mixture_meV_per_atom": 149}, "measured": ["Measured at an unlisted temperature: a = 11.652 Å, b = 5.455 Å, c = 11.482 Å and β = 90.61° (Shan et al., Chemical Science, 2013; COD 1514773). The relaxed volume is 5.2% smaller. In the measured cell, the relaxed fractional coordinates put every atom but H within 0.11 Å of its measured place, and every H within 0.28 Å. A measured place of H is often rough, above all where it was found with X-rays, which hardly see H and put it too near the atom that it is bonded to.", "Measured: volume 9.60 Å³/atom (296 K, diffraction)."], "structure": {"cell": {"a": 11.504, "b": 5.394, "c": 11.157, "beta": 90.95}, "sites": [["C", "4e", 0.0238, 0.2536, 0.3931], ["C", "4e", 0.0318, 0.6026, 0.0275], ["C", "4e", 0.142, 0.2197, 0.3609], ["C", "4e", 0.1546, 0.6381, 0.9983], ["C", "4e", 0.1948, 0.1244, 0.7785], ["C", "4e", 0.2075, 0.0246, 0.4153], ["C", "4e", 0.2232, 0.6766, 0.5505], ["C", "4e", 0.3115, 0.1553, 0.7488], ["C", "4e", 0.3272, 0.5023, 0.8864], ["C", "4e", 0.3406, 0.6521, 0.5234], ["C", "4e", 0.3772, 0.3387, 0.8023], ["C", "4e", 0.3925, 0.6907, 0.943], ["H", "4e", 0.0216, 0.592, 0.6489], ["H", "4e", 0.1442, -0.0245, 0.7386], ["H", "4e", 0.187, 0.5474, 0.6142], ["H", "4e", 0.3493, 0.0308, 0.6837], ["H", "4e", 0.3908, 0.507, 0.5668], ["H", "4e", 0.4684, 0.1389, 0.2812], ["H", "4e", 0.484, 0.7085, 0.923]], "relaxed_in": "r²SCAN+rVV10", "before_relaxation": {"source": "a measured one from the Crystallography Open Database", "space_group": "P2_1/c", "cell": {"a": 11.652, "b": 5.455, "c": 11.482, "beta": 90.61}, "sites": [["C", "4e", 0.023, 0.244, 0.3937], ["C", "4e", 0.0312, 0.5999, 0.0284], ["C", "4e", 0.1412, 0.2108, 0.3624], ["C", "4e", 0.154, 0.6366, 0.9996], ["C", "4e", 0.193, 0.1398, 0.7821], ["C", "4e", 0.2058, 0.0207, 0.4175], ["C", "4e", 0.2206, 0.6841, 0.5507], ["C", "4e", 0.3084, 0.1696, 0.7534], ["C", "4e", 0.3237, 0.5068, 0.889], ["C", "4e", 0.337, 0.6571, 0.5231], ["C", "4e", 0.3723, 0.347, 0.806], ["C", "4e", 0.3875, 0.6917, 0.9447], ["H", "4e", 0.0182, 0.6294, 0.6414], ["H", "4e", 0.1504, 0.0166, 0.7461], ["H", "4e", 0.1878, 0.5786, 0.6046], ["H", "4e", 0.3416, 0.0679, 0.6981], ["H", "4e", 0.3801, 0.5343, 0.5589], ["H", "4e", 0.4494, 0.1364, 0.2872], ["H", "4e", 0.4649, 0.711, 0.9278]]}}, "notes_on_the_results": {"notes": ["DFT reaches this structure both by itself and after a learned potential has taken the relaxation's first steps. No distortion of lower symmetry was looked for, except any that an order of spins or orbitals brings, so the crystal may be unstable against one.", "Its volume ends 5% smaller than in the measured structure from which it began. The calculation leaves out thermal and zero-point expansion.", "The strongest bonds, judged by their lengths, form separate C₂₄H₁₄ groups, and the shortest contact between those is H–H at 2.16 Å. Between atoms other than H it is C–C at 3.37 Å.", "No moments survive from a start with parallel spins.", "The band gap is indirect, from the zone-boundary point k = (0, 0.5, 0.5) to the zone-boundary point k = (0.5, 0, 0). The least direct gap lies at a point near k = (0, 0.44, 0). Here k is in the reciprocal axes of the conventional cell.", "In our tests on crystals of molecules, so narrow a gap in r²SCAN+rVV10 was typically 25 to 40% narrower than HSE06's, which may itself be too narrow."]}, "run_times": {"relaxation_and_ground_state": ["The learned potential PET-MAD, first guess at the structure, which DFT may not use (76 atoms): 46 s on 4 vCPUs (AMD EPYC).", "r²SCAN+rVV10 single point, 2 runs (76 atoms, 12 k-points, spin-polarised): 11 to 28 s each on 16 vCPUs.", "r²SCAN+rVV10 relaxation, 5 runs (76 atoms): from 11 s (8 k-points, 9 steps) to 94 s (24 k-points, 15 steps) on 16 vCPUs, summing to 3.0 min.", "r²SCAN+rVV10 single point with band energies, 2 runs (76 atoms, 36 k-points): 41 s (bands at 56 k-points) and 55 s (bands at 73 k-points) on 16 vCPUs (Intel Xeon).", "Together these used 86 vCPU-minutes."]}}